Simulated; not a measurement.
{"formula": "Ca2YAl", "space_group": "P4mm", "property": "orbital make-up of the electronic states", "method": {"name": "r²SCAN, with Löwdin's projections of the states", "program": "our DFT code", "known_error": "In our tests on 61 crystals, our DFT code and VASP agreed within 0.05 eV on a centre and 1 point on a share nine times in ten, but another choice of orbitals often changes a share by 10 to 60% of itself, and typically moves a centre by 0.1 eV, or by 0.3 for an early metal's d and 0.7 for a metal's p."}, "notes": ["Our DFT code projects the states on free atoms' orbitals, made orthogonal by Löwdin's method, and our own script averages over energy, so counts and shares are approximate.", "A shell's centre is the mean energy of the middle 80% of its filled states, over all its element's atoms, and its marks are the means around their 10% and 90% points. Its count includes its share of the bonds, so a formally empty shell has one too.", "Energies are from the Fermi level, and states are counted down to −17 eV. A shell may have gaps between its marks, so its centre is a mean and needn't be a level. Weight in a distant band can pull a mark far out, and the centre too.", "Densities of states are of both spins, and are converged to about 5%, except beside narrow peaks and in dips. Those at the Fermi level are averaged over about 0.1 eV, so beside a steep edge they take in its tail.", "The rest of the states lies in shells that aren't named, such as most elements' outer s, or in no orbital, as between the atoms. Most metals' empty p shells aren't projected on, so their neighbours' counts and shares take in part of that weight.", "The empty d shell of Ca is projected on for the shares, and not for the counts.", "The d shells of Ca and Y are wide enough to take in part of the neighbours' states, so their weight in the filled states and at the Fermi level can be too high."], "structure": {"cell": {"a": 3.652, "c": 9.67}, "sites": [["Ca", "1a", 0, 0, 0], ["Ca", "1b", 0.5, 0.5, 0.3236], ["Y", "1a", 0, 0, 0.6208], ["Al", "1b", 0.5, 0.5, 0.7986]], "relaxed_in": "r²SCAN", "starting_structure": "a calculated one from the Alexandria database"}, "values": {"filled_shells": {"Y 4d": {"electrons_per_atom": 2.2, "centre_eV": -1.22, "lower_mark_eV": -3.8, "upper_mark_eV": -0.2}, "Al 3p": {"electrons_per_atom": 2.6, "centre_eV": -1.65, "lower_mark_eV": -3.9, "upper_mark_eV": -0.4}}, "states_at_the_fermi_level_per_eV_per_atom": 0.65, "mean_states_per_eV_per_atom_in_ranges_from_the_fermi_level": {"−1.5 to 0 eV": 0.75, "−0.3 to 0 eV": 0.78, "0 to 0.3 eV": 0.7, "0 to 1.5 eV": 1.0}, "shares_at_the_fermi_level_percent": {"Y 4d": 37, "Ca 3d": 34, "Al 3p": 11, "the rest": 18}, "states_at_the_fermi_level_per_eV_per_atom_of_its_element": {"Ca 3d": 0.44, "Y 4d": 0.97, "Al 3p": 0.29}}, "ground_state": {"method": "r²SCAN", "program": "our DFT code", "energy_above_hull_meV_per_atom": 95, "magnetic_order": "none"}, "notes_on_the_results": {"notes": ["Within 1.5 eV of the Fermi level the density of states, per eV and atom and averaged over about 0.1 eV, is highest (1.48) at +0.75 eV. Within 1.5 eV of the Fermi level it is lowest (0.46) at −1.25 eV."]}, "run_times": {"this_property": ["Our DFT code, r²SCAN single point with density of states, 2 runs (4 atoms, 400 k-points, 2,268-point k-mesh for the density of states): 19 s each on 4 vCPUs (AMD EPYC).", "Of these, the runs added for the analysis of the shells (methods run: r²SCAN) used 76 vCPU-seconds.", "Of these, the runs added for the analysis of the Fermi level (methods run: r²SCAN) used 76 vCPU-seconds.", "A calculation may also rest on runs that weren't added for it."]}}